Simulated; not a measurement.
{"formula": "Ba8Bi5I", "space_group": "I-4", "property": "relaxed structure and formation energy", "method": {"name": "r²SCAN+rVV10", "program": "our DFT code"}, "notes": ["A learned potential took the relaxation's first steps, and DFT finished it. No distortion of lower symmetry was looked for, except any that an order of spins or orbitals brings, so the crystal may be unstable against one.", "The values with spin–orbit coupling rest on a further run, with no atom moved. All the others leave it out. In our tests on six compounds, our DFT code and VASP differed by 0.01 eV per atom on average in the coupling's effect on the formation energy.", "The hull is built from a list of measured and predicted phases of these elements, in the same method. Most of those were relaxed by a learned potential and then loosely by DFT, which in a few left the potential's cell as it was.", "Without spin–orbit coupling, which lowers free atoms of Tl, Pb, Bi and Po, the cohesive energy is too high.", "A label such as Ba1 counts that element's sites, in the structure's order.", "The formation energy is relative to bcc Ba, rhombohedral Bi and solid I₂.", "Our list of phases has no other structure of this formula, so none was compared.", "Its two gaps alone don't show whether spin–orbit coupling has inverted the bands.", "Without spin–orbit coupling, the gap in r²SCAN+rVV10 of a compound of Pb, Bi or Po can be far wider than the real one, as it is in PbTe and Bi₂Te₃.", "With spin–orbit coupling a gap in r²SCAN+rVV10 is usually too narrow, unless the bands are inverted, so it needn't be nearer the real one than the gap without."], "values": {"formation_energy_eV_per_atom": -1.34, "energy_above_hull_meV_per_atom": 0, "cohesive_energy_eV_per_atom": 3.63, "band_gap_eV": 1.13, "gap_is_direct": true, "least_direct_gap_eV": 1.13, "density_g_per_cm3": 6.31, "volume_Å3_per_atom": 42.69, "magnetic_order": "none", "formation_energy_with_spin_orbit_eV_per_atom": -1.323, "band_gap_with_spin_orbit_eV": 0.69, "least_direct_gap_with_spin_orbit_eV": 0.69, "dimensions_of_bonding": 3, "is_polar": false, "nearest_neighbours_Å": {"Ba–Bi": 3.47, "Ba–I": 3.66}, "neighbours": {"Ba1": "5 Bi at 3.47 to 3.89 Å, 1 I at 3.94 Å and 3 Ba (1 at 3.99, 1 at 4.20 and 1 at 4.21 Å)", "Ba2": "5 Bi at 3.52 to 3.78 Å, 1 I at 3.66 Å and 3 Ba (1 at 3.92, 1 at 3.99 and 1 at 4.20 Å)", "Bi1": "8 Ba (4 at 3.51 and 4 at 3.76 Å)", "Bi2": "8 Ba at 3.47 to 3.89 Å", "I": "8 Ba (4 at 3.66 and 4 at 3.94 Å)"}, "lowest_mixture_of_other_formulas": [{"formula": "Ba3Bi2", "space_group": "I-42d", "share_of_atoms": 0.714, "formation_energy_eV_per_atom": -1.177, "structure_is_by_analogy": true}, {"formula": "Ba2BiI", "space_group": "R-3m", "share_of_atoms": 0.286, "formation_energy_eV_per_atom": -1.581, "structure_is_from": "OQMD"}], "energy_above_that_mixture_meV_per_atom": -48}, "structure": {"cell": {"a": 10.618, "c": 10.602}, "sites": [["Ba", "8g", 0.0729, 0.3159, 0.9358], ["Ba", "8g", 0.0759, 0.1683, 0.3032], ["Bi", "2a", 0, 0, 0], ["Bi", "8g", 0.1303, 0.2481, 0.6204], ["I", "2c", 0, 0.5, 0.25]], "relaxed_in": "r²SCAN+rVV10", "before_relaxation": {"source": "a calculated one from the Alexandria database", "space_group": "I-4", "cell": {"a": 10.771, "c": 10.766}, "sites": [["Ba", "8g", 0.0711, 0.3136, 0.9335], ["Ba", "8g", 0.0742, 0.1705, 0.3049], ["Bi", "2a", 0, 0, 0], ["Bi", "8g", 0.1302, 0.248, 0.6202], ["I", "2c", 0, 0.5, 0.25]]}}, "notes_on_the_results": {"notes": ["The relaxed crystal is itself among the listed phases, one from Alexandria.", "No moments survive from a start with parallel spins.", "The band gap is direct, at Γ."], "on_the_method": {"known_error": "On compounds with a large volume per atom in our tests, it missed measured formation enthalpies by 0.06 eV per atom and volumes by 1.7% on average. Its competing phases and elements may have used any of our builds. Put on one zero, their energies agreed within 0.13 meV per atom in nine of ten, but about one magnetic run in fifty ended in another state."}}, "run_times": {"relaxation_and_ground_state": ["The learned potential PET-MAD, first guess at the structure, which DFT may not use (14 atoms): 15 s on 4 vCPUs (AMD EPYC).", "Our DFT code, r²SCAN+rVV10 single point, 2 runs (14 atoms): 22 s (16 k-points) and 38 s (3×3×3 k-mesh, spin-polarised) on 4 vCPUs (Intel Xeon).", "Our DFT code, r²SCAN+rVV10 relaxation, 2 runs (14 atoms): 9 s (3×3×3 k-mesh, 5 steps) and 20 s (4×4×4 k-mesh, 2 steps) on 16 vCPUs.", "Our DFT code, r²SCAN+rVV10 single point with band energies (14 atoms, 3×3×3 k-mesh, bands at 27 k-points): 9 s on 16 vCPUs (AMD EPYC).", "Our DFT code, r²SCAN+rVV10 single point with band energies (14 atoms, 3×3×3 k-mesh, bands at 3 k-points): 17 s on 4 vCPUs (Intel Xeon).", "Our DFT code, r²SCAN+rVV10+SOC single point with band energies, 2 runs (14 atoms, 16 k-points): 14 s (bands at 7 k-points) and 42 s (with a search for the band edges over many further k-points) on 16 vCPUs (AMD EPYC).", "Together these used 31 vCPU-minutes."]}}